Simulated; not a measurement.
{"formula": "Li8Pb3", "space_group": "R-3m", "property": "Seebeck coefficient against doping and temperature", "of": {"carriers": "holes"}, "method": {"name": "Boltzmann equation at a constant relaxation time, on HSE06's bands with spin–orbit coupling, as our own script fitted them to its levels and r²SCAN's", "program": "The DFT code and BoltzTraP2 26.3.1", "known_error": "In our tests on five undoped semimetals at 300 K, it had the wrong sign in two, and missed the measured coefficients by 8 to 79 μV/K, while it gave another, Fe₂VAl, a false gap of about 1 eV. In later tests with the DFT code on ScAs and WSi₂, whose bands overlap by over 1 eV, it had the right signs, and missed their small coefficients by up to 7 μV/K. Our only test on a doped crystal whose bands overlap by over 0.1 eV in r²SCAN was Cu₃SbSe₄, which is really a semiconductor, and there it missed measured coefficients by up to 370 μV/K. Our checks add no k-points between the lines that a note describes, so a value can occasionally be off by several times what they show, above all where many bands cross near an edge, as in a supercell."}, "notes": ["Each mass is that of one parabolic band with as many holes and the same conductivity or Seebeck coefficient. Those are of the holes alone, and count the undoped crystal's own among them.", "The values without an axis are for grains of all orientations side by side.", "While one sign of carrier conducts, the coefficient depends on how the relaxation time changes with energy, and not on its length. The second set of values has scattering in proportion to the density of states, which in doped crystals missed measurements by more, nearly always falling short, and sometimes had the wrong sign. Among undoped semimetals it had the measured sign in CoSi, NbP, NbAs, TaAs and ScAs, but on r²SCAN's bands not in Fe₂VAl.", "Doping only moves the Fermi level in the static crystal's bands, which is crude at 10²¹ per cm³. Phonon drag and polarons are left out, and whether the crystal can be so doped or so heated isn't calculated."], "caution": "Some of these results are doubtful; see the notes after them.", "structure": {"cell": {"a": 4.742, "c": 32.027}, "sites": [["Li", "6c", 0, 0, 0.0883], ["Li", "6c", 0, 0, 0.1787], ["Li", "6c", 0, 0, 0.273], ["Li", "6c", 0, 0, 0.362], ["Pb", "3a", 0, 0, 0], ["Pb", "6c", 0, 0, 0.4528]], "relaxed_in": "r²SCAN", "starting_structure": "a measured one from the Crystallography Open Database"}, "values": {"net_doping_per_cm3": [1e+18, 1e+19, 1e+20, 1e+21], "seebeck_coefficient_microvolt_per_K": {"300 K": [1, 1, 1, 3], "600 K": [3, 3, 3, 4], "900 K": [5, 5, 5, 5]}, "seebeck_coefficient_with_scattering_by_density_of_states_microvolt_per_K": {"300 K": [-1, -1, 0, 2], "600 K": [-2, -2, -2, -1], "900 K": [-4, -4, -4, -5]}, "seebeck_coefficient_by_axis_microvolt_per_K": {"a": {"300 K": [2, 2, 2, 3], "600 K": [5, 5, 5, 5], "900 K": [8, 8, 8, 7]}, "c": {"300 K": [-6, -6, -6, -2], "600 K": [-10, -10, -9, -5], "900 K": [-10, -10, -10, -5]}}, "conductivity_over_relaxation_time_1e18_per_ohm_m_s": {"300 K": [310, 310, 310, 310], "600 K": [310, 310, 310, 310], "900 K": [310, 310, 310, 310]}, "conductivity_over_relaxation_time_by_axis_1e18_per_ohm_m_s": {"a": {"300 K": [390, 390, 390, 400], "600 K": [390, 390, 390, 400], "900 K": [390, 390, 390, 400]}, "c": {"300 K": [150, 150, 150, 140], "600 K": [150, 150, 150, 140], "900 K": [150, 150, 150, 140]}}, "undoped_seebeck_coefficient_microvolt_per_K": {"300 K": 1, "600 K": 3, "900 K": 5}, "undoped_seebeck_coefficient_with_scattering_by_density_of_states_microvolt_per_K": {"300 K": -1, "600 K": -2, "900 K": -4}, "undoped_seebeck_coefficient_by_axis_microvolt_per_K": {"a": {"300 K": 2, "600 K": 5, "900 K": 8}, "c": {"300 K": -6, "600 K": -10, "900 K": -10}}, "undoped_conductivity_over_relaxation_time_1e18_per_ohm_m_s": {"300 K": 310, "600 K": 310, "900 K": 310}, "undoped_conductivity_over_relaxation_time_by_axis_1e18_per_ohm_m_s": {"a": {"300 K": 390, "600 K": 390, "900 K": 390}, "c": {"300 K": 150, "600 K": 150, "900 K": 150}}, "undoped_carriers_of_each_sign_per_cm3": {"300 K": 3e+21, "600 K": 3e+21, "900 K": 3e+21}, "fermi_level_below_the_valence_band_top_eV": {"300 K": [1.36, 1.36, 1.37, 1.46], "600 K": [1.36, 1.36, 1.37, 1.46], "900 K": [1.36, 1.36, 1.37, 1.46]}, "conductivity_mass_in_electron_masses": {"300 K": [0.53, 0.53, 0.54, 0.57], "600 K": [0.53, 0.53, 0.54, 0.57], "900 K": [0.54, 0.54, 0.54, 0.57]}, "seebeck_mass_in_electron_masses": {"300 K": [0.48, 0.48, 0.5, 0.75], "600 K": [0.54, 0.54, 0.55, 0.64], "900 K": [0.55, 0.55, 0.55, 0.6]}, "highest_power_factor_over_relaxation_time_1e10_W_per_m_K2_s": {"300 K": 0.21, "600 K": 0.4, "900 K": 0.84}, "doping_at_that_power_factor_per_cm3": {"300 K": 1e+21, "600 K": 1e+21, "900 K": 1e+17}, "seebeck_coefficient_at_that_power_factor_microvolt_per_K": {"300 K": 3, "600 K": 4, "900 K": 5}, "overlap_of_these_bands_eV": 2.2}, "ground_state": {"method": "r²SCAN", "program": "dft", "energy_above_hull_meV_per_atom": 0, "magnetic_order": "none"}, "notes_on_the_results": {"notes": ["The bands are r²SCAN's, corrected by a fit to HSE06's own levels at 66 k-points. Near the edges the fit misses a point that is left out of it by about 9 meV, on average.", "The bands have an overlap of 2.20 eV, against an overlap of 2.01 eV in r²SCAN with spin–orbit coupling. A narrow gap or an overlap can change much with the method, and these results with it.", "Within 0.3 eV of their top, the valence bands have maxima at Γ (one valley).", "The sums count the calculated bands' states within 1.2 eV of the band edges, with BoltzTraP2's limit on the Fermi function's argument (fd._FD_XMAX) set to 60. For the second set, our script finds the mean squared velocity at each energy in bins of 0.005 meV, on up to eight randomly shifted k-meshes.", "BoltzTraP2 interpolated the bands from 3,627 k-points that symmetry leaves distinct, and misses further points in and around the overlap by about 1 meV. The crystal's lattice planes lie up to 10.7 Å apart, so each k-point near a band edge was put on a line of 16 across the zone, at right angles to those planes. As a check, the sums were repeated with lines of half as many, and with a Fourier series that is smoother from one line to the next, and on a coarser mesh of the interpolated bands, each time with other random shifts. That changes the given tables of Seebeck coefficients and conductivities by 1% or less, with a coefficient's size taken as at least 86 μV/K and at most 500.", "If the real crystal has a gap, even HSE06 may leave it too narrow or closed, since the structure was relaxed without one, which can move the bonds that set it.", "The undoped crystal's own electrons and holes change the coefficient by 10 μV/K or more up to 10²⁰ per cm³ at 300 K, up to 10²¹ at 600 K and up to 10²¹ at 900 K, and the second set's often at heavier doping and lower temperature too. Those values hang on the overlap, and on giving electrons and holes the same relaxation time.", "The undoped values hang on the overlap, and the coefficient above all on the assumption that electrons and holes have the same relaxation time. At 300, 600 and 900 K the two sets disagree even in its sign, so the bands alone don't settle it.", "The highest power factor is sought among the dopings of 10¹⁷ to 10²¹ per cm³ that give the coefficient the carriers' own sign, and leave the Fermi level within 0.5 eV of the overlap. At 300, 600 and 900 K it is still rising at one of those limits. At 300, 600 and 900 K its coefficient is under 100 μV/K in size, so the carriers' own conduction of heat would leave a poor thermoelectric."]}, "run_times": {"this_property": ["r²SCAN+SOC single point with band energies, 10 runs (11 atoms, 338 k-points): from 9 s (bands at 8 k-points) to 30 s (bands at 133 k-points) on 16 vCPUs (AMD EPYC), summing to 3.1 min.", "Gaussian-process model of a hybrid's correction to the bands, 4 runs: 1 to 2 s each on 4 vCPUs (Intel Xeon), summing to 5 s.", "HSE06+SOC single point with band energies, 3 runs (11 atoms, 32 k-points, light settings): from 95 s (bands at 22 k-points) to 99 s (bands at 18 k-points) on 16 vCPUs (AMD EPYC), summing to 4.8 min.", "r²SCAN+SOC single point with band energies, 17 runs (11 atoms, 338 k-points): from 23 s to 2.2 min (both of those: bands at 171 k-points) on 16 vCPUs (Intel Xeon), summing to 17 min.", "BoltzTraP2, band interpolation and Boltzmann transport, 2 runs (11 atoms, 11 bands, 3,627 irreducible k-points): 2.5 to 4.5 min each on 16 vCPUs (AMD EPYC).", "BoltzTraP2, band interpolation and Boltzmann transport, 2 runs (11 atoms, 11 bands): 1.9 min (3,627 irreducible k-points) and 2.5 min (2,795 irreducible k-points) on 4 vCPUs.", "BoltzTraP2, band interpolation and search for valleys (11 atoms, 11 bands, 730 irreducible k-points): 30 s on 4 vCPUs (Intel Xeon).", "Together these used 8.9 vCPU-hours."]}}